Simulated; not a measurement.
{"formula": "Tl2Cd2(SO4)3", "space_group": "P2_12_12_1", "property": "refractive index and optical absorption", "method": {"name": "r²SCAN by independent particles, moved to HSE06's gap, without excitons, local fields, phonons or spin–orbit coupling", "program": "dft", "known_error": "In our tests on 54 crystals with direct gaps over 1.2 eV, it missed the refractive index measured below the gap by 3% on average, while Abbe numbers were about a quarter too high, and absorption near the edge was often only half the measured."}, "notes": ["If p, d or f levels of Tl form a band edge, spin–orbit coupling mixes them, which can brighten a weak or forbidden transition, though not one that parity forbids.", "The onsets share the error of HSE06's gap. In our tests on 56 compounds of Tl, Pb or Bi, HSE06 without spin–orbit coupling missed the measured gap by 0.5 eV on average, and was usually too wide.", "Coordinates of k are in the reciprocal axes of the conventional cell.", "The remaining notes are on the crystal's structure and ground state.", "The gap in r²SCAN is typically 20 to 30% too narrow, by our tests.", "With spin–orbit coupling a gap in r²SCAN is usually too narrow, so it needn't be nearer the real one than the gap without."], "caution": "Some of these results are doubtful; see the notes after them.", "values": {"refractive_index_at_long_wavelengths": 1.76, "electronic_permittivity": 3.1, "refractive_index_at_589_nm": 1.78, "refractive_index_at_589_nm_by_polarisation": {"along a": 1.79, "along b": 1.78, "along c": 1.78}, "birefringence_at_long_wavelengths": 0.004, "birefringence_at_589_nm": 0.004, "abbe_number": 47, "onset_of_direct_absorption_at_1_per_μm_eV": 6.08, "onset_above_band_gap_eV": 0.09, "onset_of_direct_absorption_at_10_per_μm_eV": 6.21, "direct_absorption_at_589_nm_per_μm": 0, "efficiency_of_an_ideal_solar_cell_0.5_μm_thick_by_direct_absorption_percent": 0.0}, "measured": ["Measured on Tl2Cd2(SO4)3 (langbeinite): refractive index 1.73 (single crystal, at 589 nm).", "Measured on Tl2Cd2(SO4)3 (P213): refractive index 1.73 (at 589 nm).", "Measured on Tl2Cd2S3O12 (P213): refractive index 1.73 (powder, at 589 nm, grain immersion)."], "structure": {"cell": {"a": 10.342, "b": 10.356, "c": 10.456}, "sites": [["Tl", "4a", 0.059, 0.0373, 0.0519], ["Tl", "4a", 0.1872, 0.3292, 0.6828], ["Cd", "4a", 0.0775, 0.8972, 0.4043], ["Cd", "4a", 0.1682, 0.6856, 0.8414], ["S", "4a", 0.0265, 0.2134, 0.3732], ["S", "4a", 0.1332, 0.994, 0.7119], ["S", "4a", 0.2402, 0.381, 0.0074], ["O", "4a", 0.0067, 0.582, 0.1742], ["O", "4a", 0.0244, 0.3063, 0.2666], ["O", "4a", 0.0269, 0.0866, 0.6928], ["O", "4a", 0.0698, 0.7541, 0.0299], ["O", "4a", 0.0865, 0.8849, 0.7916], ["O", "4a", 0.1074, 0.3292, 0.9941], ["O", "4a", 0.1581, 0.2119, 0.4301], ["O", "4a", 0.171, 0.6991, 0.4291], ["O", "4a", 0.1798, 0.9436, 0.587], ["O", "4a", 0.2167, 0.6162, 0.6419], ["O", "4a", 0.2421, 0.0605, 0.7753], ["O", "4a", 0.2473, 0.515, 0.957]], "relaxed_in": "r²SCAN", "starting_structure": "a measured one from the Crystallography Open Database"}, "ground_state": {"method": "r²SCAN", "program": "dft", "energy_above_hull_meV_per_atom": 0, "magnetic_order": "none"}, "notes_on_the_results": {"notes": ["Every transition is moved up by 0.97 eV, which makes the least direct gap 6.02 eV, as in HSE06. The band gap in HSE06 is 5.99 eV, and without phonons nothing is absorbed between the two.", "The transition across r²SCAN's least direct gap, at a point near k = (0.22, 0, 0), is weak: its Kane energy 2|p|²/m is 0.02 eV, as a mean over polarisations (0.03 along a, 0.02 along b and 0.02 along c). That is summed over the 4 transitions within about 0.03 eV of the lowest. The first transition at that point whose mean Kane energy is 1 eV or more lies 0.53 eV higher.", "The polarisations' onsets lie close together: their spread, from where one reaches 1 per μm to where all do, is 0.01 eV.", "Up to 13 eV, the mean ε₂, smoothed by 0.1 eV, has peaks of 4.3 at 8.3 eV and 3.0 at 11.9 eV.", "Spin–orbit coupling, which is left out, narrows the least direct gap by 0.13 eV, and may move the onsets by as much.", "The remaining notes are on the crystal's structure and ground state.", "The ground state's band edges weren't searched for again with spin–orbit coupling, so its gap with that may be too wide."]}, "run_times": {"this_property": ["HSE06 single point with band energies (76 atoms, 4 k-points, bands at 6 k-points): 2.2 min on 32 vCPUs (Intel Xeon).", "r²SCAN single point with independent-particle optics (76 atoms, 3×3×3 k-mesh, 546 bands, k·p interpolation between the k-points): 6.3 min on 16 vCPUs (Intel Xeon).", "r²SCAN single point with independent-particle optics (76 atoms, 3×3×3 k-mesh, 1 k-point for the optics, 145 empty bands): 3.4 min on 16 vCPUs (Intel Xeon).", "Together these used 3.8 vCPU-hours."]}}